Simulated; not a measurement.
{"material": "amorphous Si₅₅Al₄₅ oxynitride with 38% N", "family": "silicate glasses and oxynitrides", "design": {"base": "Al", "second": "Si", "second_percent": 55, "third": null, "third_percent": 0, "fourth": null, "fourth_percent": 0, "nitrogen": 38}, "nominal_atomic_percent": {"Al": 18.06, "N": 22.75, "O": 37.12, "Si": 22.07}, "method": "One cell of this glass, which learned potentials quenched from the melt and DFT then relaxed. One cell's values scatter about the glass's. Springs kept the hot anions from pairing. So fast a quench leaves more disorder than a real glass has, and the composition may really crystallise or unmix. VASP then calculated the cells in r²SCAN+rVV10 at one k-point, without spin. A cell counts as relaxed if no force is over 0.15 eV/Å. A learned potential proposes how the ions follow a strain or a field, and directions in which it slides are pinned. That can leave one cell's modulus a fifth too high. The moduli are Voigt's averages, an upper bound. Neighbours are counted within 1.32 times the cation's usual distance to its three nearest anions, and their means are over the cations. The mean bond length averages each kind of bond's median. The formation energy is from the elements' crystals and molecules, whose runs had their own cutoff and k-meshes, with no correction. The electrons' responses are plain r²SCAN's. The spectrum is of independent electrons on a finer mesh, with the empty bands raised by HSE06's shift. Tauc's line is fitted where α is 30,000 to 200,000 per cm, and no gap is given where it ends well below the cells' lowest transitions. The index is at 633 nm, from ε∞ in a finite field, with that spectrum's dispersion.", "check_against_measurements": {"summary": "Against measurements on dense films and bulk glasses of oxides and oxynitrides, this method's mean error, and its root-mean-square error in a change, were: density 1% low and 5% (45 cases); Young's modulus 18% low and 21% (29 cases); index 1% high and 3% (34 cases); dielectric constant κ 3% low and 37% (76 cases); Tauc gap 13% low and 23% (31 cases, and 1 with no value). Over amorphous materials of all sorts, they were 1% high and 2% for 50 bond lengths, and 1% high and 13% for 53 coordination numbers. No formation energy or thermal conductivity was compared.", "properties": {"density": {"bar": "met", "least_change_taken_as_resolved": "12%"}, "Young's modulus": {"bar": "missed, with an error in a change of 21% (23% among films), against a bar of 11% and 64% for predicting no change", "least_change_taken_as_resolved": "26%"}, "refractive index": {"bar": "missed, with an error in a change of 4.1% among films, against a bar of 3.5% and 19% for predicting no change", "least_change_taken_as_resolved": "7%"}, "dielectric constant κ": {"bar": "missed, with an error in a change of 37% (45% among films), against a bar of 15% and 90% for predicting no change", "least_change_taken_as_resolved": "57%"}, "Tauc gap": {"bar": "missed, with an error in a change of 23%, against a bar of 9% and 39% for predicting no change", "least_change_taken_as_resolved": "26%"}, "mean bond length": {"bar": "missed, with an error in a change of 2.7% among films, against a bar of 2% and 22% for predicting no change", "least_change_taken_as_resolved": "4%"}, "mean coordination number": {"bar": "missed, with an error in a change of 13% (15% among films), against a bar of 10% and 69% for predicting no change", "least_change_taken_as_resolved": "17%"}}}, "atoms_in_the_cell": {"Al": 17, "N": 23, "O": 37, "Si": 23}, "density_g_per_cm3": 2.915, "youngs_modulus_gpa": 156.339, "mean_coordination": 4.2, "mean_bond_length_angstrom": 1.76, "formation_energy_ev_per_atom": -2.23, "static_dielectric_constant": 7.577, "refractive_index": 1.78, "tauc_gap_ev": 5.113, "bulk_modulus_gpa": 102.181, "shear_modulus_gpa": 62.787, "electronic_dielectric_constant": 3.104, "hse06_gap_between_levels_at_gamma_ev": 3.827, "failures": [], "structure_from_the_learned_potential": {"cubic_cell_side_angstrom": 10.525, "positions_angstrom": {"Al": [[4.243, 4.206, 0.042], [2.299, 0.179, 3.804], [7.207, 10.356, 1.982], [6.931, 3.768, 5.228], [4.668, 3.9, 3.225], [8.389, 7.954, 3.85], [2.83, 7.327, 6.794], [6.108, 7.396, 1.461], [8.047, 7.621, 7.233], [4.805, 9.164, 5.044], [7.946, 0.34, 4.9], [6.994, 5.891, 9.644], [6.38, 6.35, 4.768], [2.058, 0.323, 1.135], [10.444, 1.948, 1.902], [6.854, 3.113, 8.728], [3.547, 6.859, 3.656]], "N": [[3.477, 0.745, 8.256], [8.538, 9.769, 3.319], [6.036, 1.173, 2.552], [2.728, 5.221, 0.78], [4.128, 7.27, 1.882], [8.67, 4.426, 4.992], [1.075, 9.308, 4.343], [8.661, 4.474, 2.148], [0.825, 0.505, 2.588], [4.774, 3.355, 1.532], [8.765, 5.279, 9.985], [2.386, 1.153, 5.664], [2.84, 3.192, 9.898], [6.096, 10.394, 5.104], [7.201, 6.932, 2.967], [7.959, 2.807, 10.213], [6.229, 4.708, 3.702], [2.055, 6.715, 5.139], [0.939, 0.006, 7.434], [1.376, 0.946, 10.093], [5.583, 4.549, 9.042], [5.864, 9.163, 1.79], [4.557, 2.505, 4.52]], "O": [[6.799, 7.682, 10.243], [7.381, 6.307, 7.992], [10.068, 2.471, 6.268], [6.418, 5.603, 0.957], [3.354, 5.068, 3.687], [3.873, 6.086, 7.376], [9.692, 0.359, 5.185], [6.134, 1.548, 8.514], [0.152, 3.435, 0.711], [0.848, 5.062, 9.356], [10.098, 7.109, 8.492], [3.009, 9.421, 1.049], [10.021, 2.612, 3.412], [4.681, 1.018, 0.104], [3.469, 9.12, 6.357], [7.645, 7.572, 5.508], [7.855, 9.063, 8.15], [3.725, 9.491, 3.608], [5.429, 9.582, 9.026], [2.16, 3.736, 5.461], [1.466, 2.488, 7.79], [1.973, 7.994, 8.135], [9.96, 7.263, 4.0], [9.886, 4.86, 7.354], [9.085, 1.077, 1.233], [5.915, 5.058, 6.132], [7.683, 3.343, 7.122], [9.408, 0.899, 8.993], [1.46, 7.413, 0.136], [3.233, 1.186, 2.249], [0.049, 9.208, 9.696], [4.89, 7.392, 4.76], [1.839, 7.165, 2.718], [7.23, 2.034, 4.773], [7.487, 10.345, 10.501], [4.148, 3.376, 7.033], [0.562, 4.887, 3.719]], "Si": [[0.791, 1.545, 6.614], [4.729, 1.701, 1.588], [0.841, 7.877, 9.248], [5.787, 1.338, 4.218], [8.96, 3.987, 0.505], [4.242, 9.027, 2.001], [0.969, 7.673, 4.094], [2.528, 6.813, 1.201], [2.358, 1.883, 9.027], [9.14, 3.77, 6.474], [8.459, 1.2, 10.275], [4.872, 4.834, 7.437], [7.195, 5.304, 2.419], [4.97, 0.617, 9.079], [9.597, 4.138, 3.604], [9.922, 5.515, 8.812], [1.636, 4.226, 10.48], [2.643, 10.436, 7.015], [3.395, 2.689, 5.747], [6.919, 9.125, 9.456], [0.311, 0.119, 9.053], [10.245, 10.221, 3.761], [1.918, 5.033, 4.558]]}}, "structure_relaxed_by_dft": {"cubic_cell_side_angstrom": 10.477, "positions_angstrom": {"Al": [[4.2, 4.187, 0.026], [2.355, 0.189, 3.757], [7.254, 10.36, 1.995], [6.875, 3.751, 5.205], [4.642, 3.865, 3.219], [8.377, 7.924, 3.883], [2.808, 7.295, 6.786], [6.123, 7.382, 1.461], [8.135, 7.556, 7.259], [4.825, 9.111, 5.061], [7.988, 0.37, 4.952], [6.93, 5.871, 9.609], [6.39, 6.319, 4.78], [2.076, 0.314, 1.099], [10.377, 1.916, 1.874], [6.798, 3.099, 8.688], [3.576, 6.816, 3.643]], "N": [[3.444, 0.742, 8.18], [8.566, 9.765, 3.404], [6.054, 1.204, 2.549], [2.708, 5.221, 0.752], [4.153, 7.238, 1.874], [8.611, 4.442, 4.953], [1.131, 9.263, 4.331], [8.622, 4.457, 2.132], [0.846, 0.495, 2.551], [4.726, 3.339, 1.516], [8.707, 5.276, 9.941], [2.342, 1.104, 5.585], [2.788, 3.21, 9.776], [6.13, 10.335, 5.105], [7.2, 6.911, 2.977], [7.906, 2.795, 10.166], [6.188, 4.693, 3.689], [2.041, 6.661, 5.151], [0.894, 10.398, 7.381], [1.363, 0.933, 10.023], [5.535, 4.526, 9.02], [5.901, 9.149, 1.815], [4.552, 2.472, 4.537]], "O": [[6.78, 7.659, 10.203], [7.294, 6.303, 7.963], [9.934, 2.482, 6.285], [6.394, 5.589, 0.957], [3.335, 5.033, 3.665], [3.85, 6.071, 7.379], [9.817, 0.443, 5.204], [6.104, 1.526, 8.455], [0.135, 3.417, 0.683], [0.821, 5.114, 9.3], [9.963, 7.131, 8.405], [3.02, 9.351, 1.045], [9.963, 2.583, 3.389], [4.646, 1.001, 0.089], [3.453, 9.055, 6.341], [7.678, 7.52, 5.534], [7.847, 9.037, 8.097], [3.766, 9.449, 3.61], [5.383, 9.511, 8.946], [2.121, 3.693, 5.418], [1.39, 2.379, 7.66], [1.933, 7.931, 8.13], [9.945, 7.232, 3.973], [9.825, 4.903, 7.287], [8.988, 1.029, 1.243], [5.862, 5.024, 6.108], [7.608, 3.379, 7.099], [9.346, 0.9, 8.934], [1.39, 7.395, 0.188], [3.252, 1.146, 2.248], [10.472, 9.17, 9.69], [4.89, 7.348, 4.764], [1.879, 7.142, 2.732], [7.241, 2.024, 4.781], [7.426, 10.299, 10.422], [4.085, 3.36, 7.02], [0.568, 4.853, 3.668]], "Si": [[0.638, 1.409, 6.46], [4.738, 1.691, 1.574], [0.79, 7.845, 9.233], [5.796, 1.316, 4.223], [8.899, 3.977, 0.494], [4.277, 8.994, 2.002], [0.996, 7.633, 4.096], [2.533, 6.812, 1.2], [2.304, 1.886, 8.919], [9.061, 3.8, 6.44], [8.388, 1.19, 10.208], [4.834, 4.808, 7.417], [7.158, 5.287, 2.42], [4.923, 0.598, 9.01], [9.547, 4.119, 3.583], [9.835, 5.519, 8.756], [1.609, 4.238, 10.398], [2.595, 10.371, 6.959], [3.344, 2.644, 5.737], [6.882, 9.08, 9.379], [0.289, 0.105, 8.996], [10.282, 10.179, 3.746], [1.904, 5.003, 4.54]]}}, "run_times": ["melt and quench on the learned potential PET-MAD-S 1.6 (with VASP's single points, to correct its pressure), 6 runs (97 to 102 atoms): 5,238 to 6,660 s each on 4 vCPUs (AMD EPYC, Intel Xeon).", "r²SCAN+rVV10 relaxation in VASP, 6 runs (97 to 102 atoms): 261 to 416 s each on 16 vCPUs (AMD EPYC, Intel Xeon).", "r²SCAN response to a field in VASP, 4 runs (97 to 102 atoms): 392 to 834 s each on 16 vCPUs (AMD EPYC, Intel Xeon).", "r²SCAN+rVV10 force constants in VASP, 4 runs (97 to 102 atoms): 314 to 1,457 s each on 16 vCPUs (AMD EPYC, Intel Xeon).", "r²SCAN+rVV10 elastic constants in VASP, 6 runs (97 to 102 atoms): 663 to 818 s each on 16 vCPUs (AMD EPYC).", "HSE06 levels in VASP, 4 runs (97 to 102 atoms): 78 to 121 s each on 16 vCPUs (AMD EPYC, Intel Xeon).", "r²SCAN optical spectrum in VASP, 4 runs (97 to 102 atoms): 323 to 601 s each on 16 vCPUs (AMD EPYC, Intel Xeon)."]}